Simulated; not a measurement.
{"formula": "C22H28Ag2N4O10S2", "space_group": "P-1", "property": "refractive index and optical absorption", "method": {"name": "r²SCAN+rVV10 by independent particles, moved to HSE06's gap, without excitons, local fields, phonons or spin–orbit coupling", "program": "dft", "known_error": "In our tests on 54 crystals with direct gaps over 1.2 eV, it missed the refractive index measured below the gap by 3% on average, while Abbe numbers were about a quarter too high, and absorption near the edge was often only half the measured."}, "notes": ["Local fields would lower the index and the absorption most for light polarised perpendicular to its chains.", "The onsets share the error of HSE06's gap. In our tests on 80 compounds of Cu or Ag, HSE06 missed the measured gap by 0.35 eV on average, and was usually too narrow.", "Coordinates of k are in the reciprocal axes of the conventional cell.", "The remaining notes are on the crystal's structure and ground state.", "r²SCAN+rVV10 puts Cu's and Ag's filled d levels too high, so such a compound's gap is typically 0.6 to 1.1 eV too narrow, and can close."], "caution": "Some of these results are doubtful; see the notes after them.", "values": {"refractive_index_at_long_wavelengths": 1.76, "electronic_permittivity": 3.09, "refractive_index_at_589_nm": 1.81, "refractive_index_at_589_nm_by_polarisation": {"at 33° from a": 1.58, "at 37° from b": 1.82, "at 43° from c": 2.0}, "birefringence_at_long_wavelengths": 0.359, "birefringence_at_589_nm": 0.419, "abbe_number": 20, "onset_of_direct_absorption_at_1_per_μm_eV": 3.51, "onset_above_band_gap_eV": 0.3, "onset_of_direct_absorption_at_10_per_μm_eV": 4.28, "direct_absorption_at_589_nm_per_μm": 0, "efficiency_of_an_ideal_solar_cell_0.5_μm_thick_by_direct_absorption_percent": 1.5}, "structure": {"cell": {"a": 7.783, "b": 9.158, "c": 10.263, "alpha": 71.81, "beta": 76.46, "gamma": 72.95}, "sites": [["Ag", "2i", 0.1955, 0.4666, 0.0592], ["C", "2i", 0.0292, 0.3392, 0.3613], ["C", "2i", 0.0908, 0.6642, 0.5154], ["C", "2i", 0.0995, 0.9901, 0.0024], ["C", "2i", 0.1085, 0.4013, 0.7322], ["C", "2i", 0.2261, 0.5285, 0.4997], ["C", "2i", 0.2332, 0.3946, 0.6127], ["C", "2i", 0.3555, 0.5265, 0.3695], ["C", "2i", 0.3678, 0.6663, 0.2661], ["C", "2i", 0.4065, 0.6086, 0.7789], ["C", "2i", 0.4719, 0.3862, 0.3438], ["C", "2i", 0.4922, 0.6621, 0.146], ["O", "2i", 0.0075, 0.2554, 0.0711], ["O", "2i", 0.0571, 0.0099, 0.2563], ["O", "2i", 0.265, 0.9921, 0.5626], ["O", "2i", 0.3153, 0.0922, 0.0937], ["O", "2i", 0.4848, 0.9555, 0.3259], ["N", "2i", 0.0219, 0.4686, 0.2538], ["N", "2i", 0.3949, 0.4731, 0.877], ["H", "2i", 0.0745, 0.7729, 0.4332], ["H", "2i", 0.1353, 0.235, 0.3488], ["H", "2i", 0.1123, 0.3005, 0.8223], ["H", "2i", 0.1736, 0.0359, 0.9], ["H", "2i", 0.1666, 0.8661, 0.0421], ["H", "2i", 0.1523, 0.9781, 0.6249], ["H", "2i", 0.2848, 0.78, 0.2788], ["H", "2i", 0.3444, 1.0052, 0.6176], ["H", "2i", 0.312, 0.7153, 0.7995], ["H", "2i", 0.3352, 0.285, 0.6117], ["H", "2i", 0.3855, -0.0323, 0.4039], ["H", "2i", 0.4298, 0.0061, 0.2417], ["H", "2i", 0.4718, 0.2719, 0.4173], ["H", "2i", 0.4923, 0.2302, 0.9336], ["S", "2i", 0.1215, 0.0956, 0.1152]], "relaxed_in": "r²SCAN+rVV10", "starting_structure": "a measured one from the Crystallography Open Database"}, "ground_state": {"method": "r²SCAN+rVV10", "program": "dft", "energy_above_hull_meV_per_atom": 196, "magnetic_order": "none"}, "notes_on_the_results": {"notes": ["Every transition is moved up by 1.10 eV, which makes the least direct gap 3.27 eV, as in HSE06. The band gap in HSE06 is 3.21 eV, and without phonons nothing is absorbed between the two.", "The transition across r²SCAN+rVV10's least direct gap, at the zone-boundary point k = (0, 0.5, 0), is weak: its Kane energy 2|p|²/m is 0.02 eV, as a mean over polarisations. The first transition at that point whose mean Kane energy is 1 eV or more lies 1.10 eV higher.", "Some polarisation reaches 1 per μm at 3.29 eV, but from 3.93 to 4.19 eV none does, and only at 4.58 eV do they all. The first polarisation lies at 25° from a and the last at 22° from b, 64° apart. In between, the strongest absorption falls back to 0.00 per μm, at 4.10 eV.", "Up to 10 eV, the mean ε₂, smoothed by 0.1 eV, has peaks of 0.31 at 3.7 eV, 3.1 at 4.8 eV, 2.8 at 6.5 eV and 1.9 at 8.4 eV.", "A weaker band lies below the main absorption, and the onset at 1 per μm may be either's."]}, "run_times": {"this_property": ["HSE06 single point with band energies (68 atoms, 18 k-points, bands at 6 k-points): 46 s on 32 vCPUs (AMD EPYC).", "r²SCAN+rVV10 single point with independent-particle optics (68 atoms, 36 k-points, 284 bands, k·p interpolation between the k-points): 78 s on 16 vCPUs (AMD EPYC).", "r²SCAN+rVV10 single point with independent-particle optics (68 atoms, 36 k-points, 1 k-point for the optics, 88 empty bands): 47 s on 16 vCPUs (AMD EPYC).", "Together these used 58 vCPU-minutes."]}}